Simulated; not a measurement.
{"material": "amorphous SiO₂/largely crystalline HfO₂ with an oxide layer of Ba, at 10.9×10¹⁴ cations/cm²", "family": "thinner and thicker dipole layers between amorphous silica and largely crystalline hafnia", "design": {"dopant": "Ba", "codopant": null, "share": 50, "cations": 12}, "added_cations_1e14_per_cm2": {"Ba": 10.88}, "method": "Learned potentials made this structure. NEP89 quenched the two films, and PET-MAD relaxed them, and then, with every mass set to 25 u, melted the middle of the stack at 5000 K, held it at 3200 K for 4.5 ps, cooled it to 1400 K in 9 ps and then to 100 K, and relaxed it. r²SCAN at 500 eV (PAW, Γ point, dipole correction) then relaxed it for up to 12 steps, towards 0.12 eV/Å. Atoms tagged 0 stayed where the potentials put them, and those tagged 2 moved as one body. The undoped stacks' and crystalline oxides' values were calculated beforehand in the DFT code, with the same PAW files. A threshold shift is the vacuum step of a blank, which is the same stack with a layer of HfO₂, less this stack's. The blank's layer has as many cations as this one. What HSE06 adds to the blank is taken from a blank with eight. No cell was tested for whether bonds still join the silica to the hafnia.", "check_against_measurements": "At this dose the method failed its check. With La, Al and Y, mean shifts from the blank were 0.37 V off, where predicting no shift gives 0.29, though the three came out in the measured order. From the stack with no layer, which wasn't the check's zero, they were 0.20 V off. The measured values were interpolated or scaled from other doses, and the other elements and quantities are unchecked at this one. No measured shift was compared for Ba.", "limits": "There is no silicon channel, gate metal or fixed charge, and the layer was put at the interface by hand. The potentials have no explicit long-range electrostatics. PET-MAD's energies favour large dipoles more than r²SCAN's do, so it probably exaggerates differences between layers. The slab's free faces can set its gap. The melt's height is fixed by an assumed volume for each oxide, which the added thickness mostly repeats.", "note": "This is one small glass. Its step scatters from glass to glass by 0.6 to 1.2 V, depending on the layer, so only the mean of many is a prediction. A state's shares are as the DFT code divides it among the atoms, and another division would give other shares.", "zero_of_the_shifts": "The blank only adds HfO₂ to HfO₂, which should shift nothing, yet its vacuum step lies 0.41 ± 0.05 V from that of the stack with no layer, for an unknown cause. So the zero of these shifts is unsure by about that much, and those from the blank were mostly more negative than the measured ones.", "threshold_shift_of_all_cells_V": {"mean": -1.905, "standard_error": 0.092, "cells": 128, "mean_from_the_stack_with_no_layer": -1.495}, "r2SCAN": {"vacuum_step_hafnia_less_silica_eV": -0.2, "slab_gap_eV": 3.637, "highest_filled_state_shares": {"O": 0.94, "Si": 0.0, "Hf": 0.03, "Ba": 0.02}, "lowest_empty_state_shares": {"O": 0.64, "Si": 0.16, "Hf": 0.01, "Ba": 0.2}, "threshold_shift_V": -1.556, "largest_force_left_eV_per_angstrom": 0.092, "dopants": {"Ba": {"effective_coordination_number": 5.24, "oxygen_bond_angstrom": 2.683, "share_of_its_oxygens_on_Si": 0.63, "share_of_its_oxygens_on_Hf": 0.37}}, "Si_O_Si_bridges": 40, "oxygens_on_one_Si": 16, "O_O_bonds": 0}, "structure_from_the_learned_potentials": {"cell_angstrom": [10.5, 10.5, 31.0], "elements": "O O O O O O O O O Si O O Si Si O Si Si Si O O O O O O O Si O O O O O Si O O O O O O O O O O Si Si Si O Si O O O Si O O O Si Si O O Si Si Si O Si O Si Si O O Si O Si Si O Hf O O Hf Hf Hf O O Hf Hf O O O O Hf O O O O Hf Hf Hf Hf Hf O O O O Hf Hf O O O Hf O Hf O O O Hf Hf O O Hf O O Hf O Hf O O O Hf Hf O O O O O O Hf O O O O O O O O O O O O O Ba Ba Ba Ba Ba Ba Ba Ba Ba O O Ba O O O O O O Ba O Ba", "tags": "011011101101010001010010001001110010000111001101111111010001000001001111211122121221111211221111112221122222122211212222221212211111221222121111111111111111111111111111", "positions_angstrom": [[2.528, 2.356, 7.693], [9.504, 4.759, 13.783], [9.418, 0.044, 10.858], [9.384, 2.866, 5.42], [4.996, 8.598, 13.74], [7.998, 6.189, 11.742], [8.281, 1.486, 12.636], [5.701, 1.542, 8.078], [3.986, 4.619, 16.676], [2.199, 8.314, 9.704], [9.777, 0.232, 5.69], [2.333, 7.434, 11.01], [1.121, 2.605, 8.467], [9.644, 0.546, 12.427], [4.651, 5.591, 5.15], [5.046, 5.304, 8.305], [5.757, 1.38, 6.466], [9.935, 9.477, 9.716], [10.267, 6.33, 7.506], [6.041, 2.957, 13.057], [6.161, 8.542, 7.808], [0.676, 4.146, 8.31], [9.578, 7.341, 14.195], [8.3, 8.687, 6.138], [2.06, 7.514, 8.291], [2.782, 2.344, 6.074], [3.662, 10.074, 11.939], [6.246, 7.569, 5.365], [6.214, 5.723, 7.273], [7.295, 7.139, 9.462], [1.018, 9.441, 9.775], [8.534, 6.711, 10.363], [2.756, 3.814, 5.387], [6.211, 10.37, 5.991], [6.759, 2.177, 10.623], [10.495, 1.789, 7.626], [9.468, 9.701, 8.145], [2.093, 6.323, 5.981], [4.251, 1.66, 5.852], [3.448, 9.352, 9.363], [1.129, 2.369, 10.039], [5.68, 9.078, 10.372], [6.706, 8.83, 6.311], [8.045, 3.649, 6.007], [8.729, 5.931, 14.587], [4.476, 1.244, 10.218], [3.29, 5.213, 5.969], [0.685, 8.998, 15.501], [1.68, 5.581, 15.698], [4.865, 6.613, 9.291], [4.618, 10.076, 13.294], [5.325, 3.925, 9.274], [9.6, 9.751, 13.41], [9.459, 8.036, 10.366], [1.117, 7.121, 7.02], [6.708, 1.758, 12.26], [1.428, 1.684, 5.426], [7.371, 4.934, 5.178], [9.78, 4.975, 8.272], [2.873, 4.484, 15.489], [6.162, 5.963, 5.668], [6.855, 2.518, 6.03], [9.676, 9.382, 6.574], [8.59, 4.231, 7.447], [10.389, 1.69, 5.994], [4.331, 10.114, 10.448], [3.717, 4.89, 7.499], [0.492, 8.458, 6.328], [5.912, 7.899, 9.23], [9.287, 5.407, 9.727], [5.554, 2.277, 9.499], [9.735, 8.882, 14.859], [3.508, 9.059, 25.85], [0.047, 3.926, 20.117], [3.469, 2.72, 21.577], [7.164, 10.485, 18.443], [1.759, 2.658, 25.419], [1.76, 7.908, 25.417], [8.156, 1.966, 18.466], [7.011, 6.618, 25.786], [3.482, 7.94, 21.806], [3.508, 5.244, 24.319], [5.26, 7.907, 25.418], [1.434, 5.451, 19.898], [0.132, 2.769, 21.864], [9.882, 3.019, 18.31], [7.057, 5.826, 22.115], [0.013, 10.494, 24.318], [0.089, 7.922, 21.876], [5.444, 5.661, 20.001], [0.007, 3.809, 25.843], [5.258, 9.374, 24.03], [1.817, 1.606, 21.594], [5.07, 1.63, 21.803], [5.078, 6.71, 21.683], [0.074, 9.355, 20.408], [7.048, 4.463, 20.317], [8.433, 8.398, 20.568], [0.01, 6.62, 25.786], [3.511, 1.369, 25.792], [1.76, 4.123, 24.028], [6.96, 9.859, 20.312], [3.544, 9.42, 20.33], [8.762, 9.378, 24.026], [1.762, 1.396, 23.838], [8.763, 6.649, 23.831], [8.759, 2.656, 25.412], [0.01, 9.061, 25.843], [8.967, 1.571, 21.787], [7.007, 3.807, 25.839], [5.256, 1.395, 23.832], [7.011, 1.368, 25.782], [8.954, 6.724, 21.704], [1.778, 6.67, 21.582], [5.259, 6.646, 23.834], [5.125, 0.476, 20.183], [5.258, 2.657, 25.413], [8.759, 4.126, 24.024], [8.765, 1.398, 23.83], [0.009, 5.243, 24.317], [1.762, 6.645, 23.834], [7.01, 10.491, 24.317], [10.495, 0.209, 22.176], [3.51, 3.81, 25.845], [7.871, 1.958, 16.524], [7.008, 5.243, 24.317], [3.51, 10.492, 24.323], [10.492, 5.408, 22.134], [1.756, 0.115, 20.199], [5.59, 8.407, 20.533], [3.49, 5.48, 22.137], [3.455, 0.188, 22.197], [1.762, 9.372, 24.026], [8.761, 7.91, 25.414], [7.088, 0.395, 22.103], [3.509, 6.618, 25.789], [0.01, 1.368, 25.789], [5.257, 4.124, 24.023], [1.806, 8.11, 20.106], [7.01, 9.059, 25.842], [6.281, 3.144, 21.544], [8.799, 5.607, 19.988], [8.589, 3.043, 20.467], [1.548, 2.652, 19.769], [3.456, 9.394, 18.32], [6.714, 3.396, 18.611], [8.792, 5.64, 16.194], [1.633, 0.514, 17.568], [6.364, 4.081, 15.941], [10.23, 3.384, 15.784], [3.623, 4.018, 19.26], [9.746, 3.572, 11.538], [8.425, 7.594, 17.908], [1.85, 7.114, 13.498], [5.504, 5.354, 12.382], [6.167, 10.456, 16.189], [8.988, 0.507, 20.077], [10.408, 9.023, 18.463], [2.767, 2.229, 12.988], [8.35, 9.116, 15.64], [0.326, 1.521, 12.806], [6.012, 0.305, 12.612], [7.132, 6.093, 14.264], [2.242, 2.959, 15.48], [3.52, 4.779, 13.97], [1.84, 7.353, 17.661], [4.072, 0.538, 14.428], [7.358, 8.404, 12.859]]}, "structure_after_r2SCAN": {"cell_angstrom": [10.5, 10.5, 31.0], "elements": "O O O O O O O O O Si O O Si Si O Si Si Si O O O O O O O Si O O O O O Si O O O O O O O O O O Si Si Si O Si O O O Si O O O Si Si O O Si Si Si O Si O Si Si O O Si O Si Si O Hf O O Hf Hf Hf O O Hf Hf O O O O Hf O O O O Hf Hf Hf Hf Hf O O O O Hf Hf O O O Hf O Hf O O O Hf Hf O O Hf O O Hf O Hf O O O Hf Hf O O O O O O Hf O O O O O O O O O O O O O Ba Ba Ba Ba Ba Ba Ba Ba Ba O O Ba O O O O O O Ba O Ba", "tags": "011011101101010001010010001001110010000111001101111111010001000001001111211122121221111211221111112221122222122211212222221212211111221222121111111111111111111111111111", "positions_angstrom": [[2.528, 2.356, 7.693], [9.451, 4.674, 13.654], [9.45, 0.099, 10.781], [9.384, 2.866, 5.42], [4.917, 8.483, 13.57], [8.068, 6.229, 11.756], [8.26, 1.339, 12.63], [5.701, 1.542, 8.078], [4.127, 4.663, 16.438], [2.23, 8.347, 9.671], [9.777, 0.232, 5.69], [2.414, 7.462, 10.959], [1.121, 2.605, 8.467], [9.688, 0.521, 12.371], [4.651, 5.591, 5.15], [5.046, 5.304, 8.305], [5.757, 1.38, 6.466], [9.967, 9.495, 9.697], [10.267, 6.33, 7.506], [6.116, 2.94, 13.05], [6.161, 8.542, 7.808], [0.676, 4.146, 8.31], [9.722, 7.27, 14.093], [8.3, 8.687, 6.138], [2.06, 7.514, 8.291], [2.782, 2.344, 6.074], [3.606, 10.07, 11.868], [6.246, 7.569, 5.365], [6.214, 5.723, 7.273], [7.286, 7.155, 9.508], [1.049, 9.467, 9.752], [8.561, 6.74, 10.367], [2.756, 3.814, 5.387], [6.211, 10.37, 5.991], [6.762, 2.13, 10.621], [10.495, 1.789, 7.626], [9.468, 9.701, 8.145], [2.093, 6.323, 5.981], [4.251, 1.66, 5.852], [3.461, 9.392, 9.275], [1.153, 2.356, 10.031], [5.664, 9.11, 10.346], [6.706, 8.83, 6.311], [8.045, 3.649, 6.007], [8.817, 5.904, 14.49], [4.458, 1.269, 10.204], [3.29, 5.213, 5.969], [0.838, 8.988, 15.314], [1.765, 5.51, 15.485], [4.868, 6.62, 9.277], [4.549, 9.997, 13.237], [5.35, 3.927, 9.266], [9.767, 9.656, 13.23], [9.497, 8.05, 10.323], [1.117, 7.121, 7.02], [6.709, 1.699, 12.265], [1.428, 1.684, 5.426], [7.371, 4.934, 5.178], [9.78, 4.975, 8.272], [2.995, 4.456, 15.282], [6.162, 5.963, 5.668], [6.855, 2.518, 6.03], [9.676, 9.382, 6.574], [8.59, 4.231, 7.447], [10.389, 1.69, 5.994], [4.315, 10.131, 10.4], [3.717, 4.89, 7.499], [0.492, 8.458, 6.328], [5.911, 7.91, 9.238], [9.262, 5.418, 9.706], [5.562, 2.276, 9.501], [9.88, 8.828, 14.702], [3.752, 8.958, 25.581], [0.278, 3.85, 19.899], [3.71, 2.614, 21.306], [7.432, 10.348, 18.199], [2.003, 2.558, 25.15], [2.004, 7.807, 25.148], [8.383, 1.867, 18.246], [7.255, 6.518, 25.517], [3.736, 7.848, 21.543], [3.753, 5.143, 24.05], [5.504, 7.806, 25.149], [1.67, 5.379, 19.63], [0.378, 2.674, 21.626], [10.088, 2.924, 18.075], [7.301, 5.721, 21.85], [0.257, 10.393, 24.05], [0.342, 7.821, 21.612], [5.688, 5.582, 19.725], [0.251, 3.708, 25.574], [5.502, 9.273, 23.761], [2.055, 1.509, 21.321], [5.314, 1.537, 21.542], [5.325, 6.614, 21.422], [0.328, 9.262, 20.155], [7.284, 4.374, 20.081], [8.676, 8.319, 20.349], [0.254, 6.519, 25.517], [3.755, 1.268, 25.523], [2.004, 4.022, 23.759], [7.198, 9.766, 20.077], [3.792, 9.33, 20.069], [9.006, 9.277, 23.757], [2.006, 1.296, 23.569], [9.007, 6.548, 23.563], [9.004, 2.556, 25.143], [0.254, 8.96, 25.574], [9.22, 1.476, 21.532], [7.251, 3.706, 25.57], [5.5, 1.294, 23.563], [7.255, 1.267, 25.514], [9.198, 6.633, 21.443], [2.029, 6.58, 21.327], [5.504, 6.545, 23.565], [5.38, 0.393, 19.906], [5.502, 2.557, 25.144], [9.003, 4.025, 23.756], [9.009, 1.297, 23.561], [0.253, 5.142, 24.048], [2.006, 6.544, 23.565], [7.254, 10.39, 24.048], [10.749, 0.112, 21.904], [3.754, 3.709, 25.576], [8.041, 1.873, 16.319], [7.253, 5.142, 24.048], [3.754, 10.391, 24.054], [10.734, 5.304, 21.853], [2.005, 0.034, 19.897], [5.843, 8.312, 20.283], [3.737, 5.385, 21.854], [3.698, 0.086, 21.916], [2.006, 9.271, 23.757], [9.005, 7.809, 25.145], [7.33, 0.304, 21.848], [3.753, 6.517, 25.52], [0.254, 1.267, 25.52], [5.501, 4.023, 23.754], [2.067, 8.036, 19.863], [7.254, 8.958, 25.574], [6.505, 3.062, 21.308], [9.035, 5.526, 19.723], [8.819, 2.967, 20.244], [1.768, 2.582, 19.526], [3.746, 9.29, 18.045], [6.91, 3.28, 18.395], [8.931, 5.56, 16.076], [1.867, 0.366, 17.237], [6.544, 4.021, 15.832], [10.386, 3.318, 15.59], [3.847, 3.928, 19.032], [9.659, 3.529, 11.484], [8.591, 7.539, 17.719], [2.087, 7.232, 13.468], [5.575, 5.367, 12.348], [6.234, 10.41, 16.106], [9.231, 0.428, 19.818], [10.644, 8.892, 18.222], [2.799, 2.202, 12.822], [8.476, 9.1, 15.436], [0.307, 1.561, 12.779], [5.937, 0.285, 12.609], [7.214, 6.161, 14.249], [2.423, 2.915, 15.297], [3.58, 4.76, 13.746], [2.096, 7.202, 17.479], [3.966, 0.387, 14.404], [7.401, 8.43, 12.896]]}, "run_times": ["melt and quench of 2 cells with the learned potential PET-MAD, 64 runs (168 atoms): 2,013 to 5,289 s each on 4 vCPUs (AMD EPYC, Intel Xeon).", "r²SCAN relaxation, 127 runs (168 atoms): 137 to 1,746 s each on 16 vCPUs (AMD EPYC, Intel Xeon).", "HSE06 single point, 4 runs (168 atoms): 495 to 1,125 s each on 16 vCPUs (AMD EPYC, Intel Xeon).", "r²SCAN relaxation (168 atoms): 643 s on 16 vCPUs (AMD EPYC)."]}